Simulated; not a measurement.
{"formula": "MgB2", "space_group": "P6/mmm", "property": "the optical frequencies, with the atoms that move in each", "method": {"name": "lattice dynamics at Γ, starting from the crystal as relaxed in r²SCAN+rVV10", "program": "our DFT code", "run_in": "r²SCAN+rVV10", "as_run": ["Our DFT code calculated the vibrations at Γ from displacements in r²SCAN+rVV10, for the relaxed crystal."], "in_general": "The harmonic frequencies at the zone centre of the primitive cell are calculated in the ground state's own method and magnetic order, for a metal or an insulator. They leave out the longitudinal shift, anharmonicity and the rest of the zone, so they can't show that a crystal is stable. Against 15 or more crystals' measurements, r²SCAN's and HSE06's highest frequency was typically 2 or 3% off, more if soft. Our DFT code gives the force constants, or VASP the forces on displaced atoms, from which our own scripts take them. The scripts impose the crystal's symmetry and the acoustic sum rule, and find the modes."}, "notes": ["Our DFT code calculated the vibrations at Γ from displacements in r²SCAN+rVV10, for the relaxed crystal."], "values": {"lowest_optical_vibration_at_Γ_in_cm⁻¹": 345, "highest_vibration_at_Γ_without_the_longitudinal_shift_in_cm⁻¹": 708}, "structure": {"cell": {"a": 3.066, "c": 3.506}, "sites": [["Mg", "1a", 0, 0, 0], ["B", "2d", "1/3", "2/3", 0.5]], "relaxed_in": "r²SCAN+rVV10", "starting_structure": "a measured one from the Crystallography Open Database"}, "notes_on_the_results": {"notes": ["Optical vibrations at Γ in cm⁻¹, each with the element that has the largest share of its kinetic energy: 345 (×2, 53% B), 408 (53% B), 534 (×2, 100% B), 708 (100% B).", "Each element's frequency in cm⁻¹, if one of its atoms moved in every primitive cell, all in step, with the other atoms held, as a root mean square over sites and directions: Mg 252 and B 463. That leaves out the forces between an atom and its own copies, the nearest 3.1 Å away, so an atom that moved alone could be far faster. The root mean square of all the frequencies at Γ, with the three acoustic ones as zero, is 405 cm⁻¹."]}, "run_times": {"this_calculation": ["Our DFT code, r²SCAN+rVV10 finite-difference Γ-point phonons with their ground state (3 atoms, 8,379 k-points): 15 s on 16 vCPUs (Intel Xeon)."]}}